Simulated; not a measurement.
{"material": "amorphous Ca₀.₈Al₀.₂O₁.₁ on SiGe", "family": "amorphous insulators on silicon, germanium and other cubic channels", "design": {"channel": "SiGe", "host": "Ca", "guest": "Al", "share": 0.2, "nitrogen": 0}, "what": "one periodic stack of amorphous Ca₀.₈Al₀.₂O₁.₁ and SiGe(001), with two interfaces", "formula": "Al12Ca48Ge44O82Si44", "method": "A stack is periodic, with two abrupt interfaces on SiGe(001), and has no native oxide, interlayer, hydrogen or fixed charge. The insulator has just enough extra anions to take the electrons of the faces' cut bonds. The channel is an unstrained, ordered cell of eight atoms, and not a random alloy. The insulator was melted and quenched between the faces by the learned potential PET-MAD, with every mass set to 25 u, under restraints that keep the channel whole, its back bonds free of anions, the anions apart and the film unpolarised. Then r²SCAN relaxed it for up to about eight steps at one k-point, with the channel's inner planes held, and lined up the two sides by the potentials at their atoms. The insulator's edges are medians over 6 cells of the glass alone, which PET-MAD quenched and r²SCAN relaxed. They are from PBE0 with 1/ε∞ of exact exchange, in one snapshot of PET-MAD's zero-point and 300 K vibrations. The channel's edges are HSE06's at r²SCAN's lattice, with the valence edge raised as spin–orbit coupling raises r²SCAN's. The code is our DFT code, but for the channel's lattice and spin–orbit shift and the glass's ε∞, which are VASP's.", "check_against_measurements": {"summary": "This method failed its check, against internal photoemission from one group on 12 channels and photoemission from seven groups on silicon. Between channels, a change in the insulator's conduction edge over the channel's valence edge was 0.68 eV off (root mean square), where 0.5 was allowed and predicting no change gives 0.70. A change of insulator was 0.69 eV off for electrons, against 0.64, and 0.87 for holes, against 0.92. Without silica, both were about twice as far off as predicting no change. Against internal photoemission, the conduction edges of insulators other than silica lay 0.5 eV too low on silicon, on average, and 0.5 eV too high on germanium. Barriers for holes were 0.7 eV too high on average, and Al₂O₃'s and HfO₂'s on silicon 0.9 to 2.3 eV too high. Nine of the alloy channels weren't compared, SiGe among them. The channel's gap, which the barrier for electrons subtracts, is unchecked, as are the density, the permittivity and the bonds.", "properties": {}}, "caveats": ["The potential feels no long-range field, and it sets where the ions near the interface end up, and so the interface's dipole. Melting eight pairs again in r²SCAN moved their mean barriers by up to 0.7 eV, and the standard errors leave that out.", "A stack has a gap if r²SCAN gives it over 0.3 eV at its one k-point. The others are averaged in, and the mean is unsound if they are the majority.", "By our own rule, a cell is partly crystallised if its cations' strongest Bragg peak is over half a perfect crystal's. Glassy ones have 0.15 to 0.4 of it, and some lie between.", "The hybrid's gaps of these glasses can miss those of real films by about 2 eV either way. Silica's is 9.9 eV against a measured 8.9 (Afanas'ev and Stesmans, 2000)."], "this_stack": {"electron_barrier_ev": 1.811, "hole_barrier_ev": 2.78, "r2scan_gap_at_one_k_point_ev": 1.092}, "mean_of_all_stacks": {"electron_barrier_ev": 1.905, "hole_barrier_ev": 2.688, "percent_with_a_gap": 100.0}, "partly_crystallised": false, "strongest_bragg_peak_of_the_cations": 0.227, "mean_atom_of_the_channel_faces": {"bonds_to_insulator_anions": 2.0, "bonds_to_insulator_cations": 0.0, "bonds_along_the_face": 0.0, "share_with_under_four_bonds": 0.0}, "largest_force_left_ev_angstrom": 0.191, "quench_ps": 13.8, "structure_from_learned_potential": {"lattice_angstrom": [[11.106, 0.0, 0.0], [0.0, 11.106, 0.0], [0.0, 0.0, 33.145]], "sites_fractional": [["Si", 0.9741, 0.9738, 0.4271], ["Ge", 0.2742, 0.2663, 0.418], ["Si", 0.0356, 0.5134, 0.42], ["Ge", 0.2398, 0.742, 0.4179], ["Si", 0.5335, 0.0156, 0.4253], ["Ge", 0.7404, 0.2306, 0.4178], ["Si", 0.4724, 0.4854, 0.4255], ["Ge", 0.7733, 0.757, 0.4142], ["Si", 0.1301, 0.3749, 0.3765], ["Ge", 0.3926, 0.1202, 0.3799], ["Si", 0.1156, 0.8805, 0.38], ["Ge", 0.3827, 0.6232, 0.3781], ["Si", 0.6177, 0.3798, 0.3816], ["Ge", 0.8841, 0.1146, 0.3787], ["Si", 0.6262, 0.8786, 0.3785], ["Ge", 0.8935, 0.6173, 0.3761], ["Si", 0.0039, 0.248, 0.3366], ["Ge", 0.2487, 0.0031, 0.3381], ["Si", 0.0067, 0.752, 0.335], ["Ge", 0.2499, 0.5034, 0.3348], ["Si", 0.5055, 0.2519, 0.3366], ["Ge", 0.7487, 0.001, 0.3351], ["Si", 0.5054, 0.7513, 0.3366], ["Ge", 0.747, 0.4999, 0.3373], ["Si", 0.1223, 0.125, 0.2932], ["Ge", 0.3778, 0.375, 0.2932], ["Si", 0.1223, 0.625, 0.2932], ["Ge", 0.3778, 0.875, 0.2932], ["Si", 0.6223, 0.125, 0.2932], ["Ge", 0.8778, 0.375, 0.2932], ["Si", 0.6223, 0.625, 0.2932], ["Ge", 0.8778, 0.875, 0.2932], ["Si", 0.0027, 0.0, 0.2513], ["Ge", 0.2472, 0.25, 0.2513], ["Si", 0.0027, 0.5, 0.2513], ["Ge", 0.2472, 0.75, 0.2513], ["Si", 0.5027, 0.0, 0.2513], ["Ge", 0.7472, 0.25, 0.2513], ["Si", 0.5027, 0.5, 0.2513], ["Ge", 0.7472, 0.75, 0.2513], ["Si", 0.1223, 0.375, 0.2094], ["Ge", 0.3778, 0.125, 0.2094], ["Si", 0.1223, 0.875, 0.2094], ["Ge", 0.3778, 0.625, 0.2094], ["Si", 0.6223, 0.375, 0.2094], ["Ge", 0.8778, 0.125, 0.2094], ["Si", 0.6223, 0.875, 0.2094], ["Ge", 0.8778, 0.625, 0.2094], ["Si", 0.0027, 0.25, 0.1675], ["Ge", 0.2472, 0.0, 0.1675], ["Si", 0.0027, 0.75, 0.1675], ["Ge", 0.2472, 0.5, 0.1675], ["Si", 0.5027, 0.25, 0.1675], ["Ge", 0.7472, 0.0, 0.1675], ["Si", 0.5027, 0.75, 0.1675], ["Ge", 0.7472, 0.5, 0.1675], ["Si", 0.1223, 0.125, 0.1257], ["Ge", 0.3778, 0.375, 0.1257], ["Si", 0.1223, 0.625, 0.1257], ["Ge", 0.3778, 0.875, 0.1257], ["Si", 0.6223, 0.125, 0.1257], ["Ge", 0.8778, 0.375, 0.1257], ["Si", 0.6223, 0.625, 0.1257], ["Ge", 0.8778, 0.875, 0.1257], ["Si", 0.9996, 0.004, 0.0844], ["Ge", 0.2489, 0.2469, 0.0845], ["Si", 0.0026, 0.5022, 0.0842], ["Ge", 0.2471, 0.7501, 0.0812], ["Si", 0.504, 0.9993, 0.0831], ["Ge", 0.7469, 0.2504, 0.0797], ["Si", 0.5064, 0.4969, 0.0827], ["Ge", 0.7479, 0.7513, 0.0845], ["Si", 0.1251, 0.3771, 0.0445], ["Ge", 0.3769, 0.121, 0.0418], ["Si", 0.1123, 0.8813, 0.0416], ["Ge", 0.3913, 0.6272, 0.0405], ["Si", 0.6192, 0.3751, 0.0357], ["Ge", 0.8895, 0.1296, 0.0384], ["Si", 0.6282, 0.8777, 0.0417], ["Ge", 0.8836, 0.6322, 0.0433], ["Si", 0.0319, 0.2456, 0.9989], ["Ge", 0.2232, 0.0202, 0.9982], ["Si", 0.9792, 0.7726, 0.9989], ["Ge", 0.2691, 0.4804, 0.0021], ["Si", 0.4694, 0.2601, 0.9972], ["Ge", 0.7701, 0.9868, 0.9979], ["Si", 0.5328, 0.7394, 0.9982], ["Ge", 0.7436, 0.5293, 0.9994], ["Ca", 0.6757, 0.1946, 0.5124], ["Al", 0.1344, 0.9001, 0.6523], ["O", 0.1097, 0.545, 0.8465], ["O", 0.2323, 0.9599, 0.9495], ["Al", 0.999, 0.4775, 0.7479], ["O", 0.0486, 0.7163, 0.9611], ["Ca", 0.5797, 0.088, 0.9079], ["O", 0.0576, 0.9671, 0.6935], ["O", 0.1653, 0.3342, 0.8871], ["Ca", 0.9882, 0.7814, 0.7208], ["O", 0.9719, 0.3116, 0.9614], ["Ca", 0.1354, 0.5811, 0.682], ["O", 0.6647, 0.3985, 0.5272], ["O", 0.4469, 0.2632, 0.786], ["O", 0.0253, 0.0386, 0.4669], ["O", 0.4997, 0.5514, 0.4676], ["Al", 0.0944, 0.3106, 0.6727], ["O", 0.5012, 0.2738, 0.6858], ["O", 0.2464, 0.743, 0.8961], ["Ca", 0.9374, 0.1463, 0.7079], ["O", 0.378, 0.146, 0.8598], ["Ca", 0.2907, 0.2319, 0.9257], ["O", 0.0048, 0.8161, 0.5269], ["O", 0.5696, 0.9287, 0.5977], ["Ca", 0.2675, 0.748, 0.9593], ["Al", 0.5618, 0.7749, 0.5803], ["Ca", 0.0221, 0.7259, 0.5849], ["Ca", 0.5343, 0.5918, 0.6743], ["O", 0.3778, 0.7171, 0.8157], ["Ca", 0.7321, 0.9838, 0.7492], ["O", 0.7123, 0.3314, 0.8049], ["O", 0.1305, 0.622, 0.4319], ["Ca", 0.2863, 0.5481, 0.8842], ["Ca", 0.864, 0.2156, 0.9101], ["O", 0.0037, 0.7722, 0.787], ["Ca", 0.3438, 0.8748, 0.8588], ["O", 0.7938, 0.8365, 0.7049], ["Ca", 0.3277, 0.5959, 0.5924], ["O", 0.2128, 0.2092, 0.4622], ["Ca", 0.192, 0.6679, 0.7918], ["O", 0.603, 0.1892, 0.6157], ["Ca", 0.6629, 0.4601, 0.9079], ["O", 0.9332, 0.0505, 0.7664], ["O", 0.4106, 0.7627, 0.5635], ["O", 0.5911, 0.8668, 0.8738], ["O", 0.2935, 0.8945, 0.6535], ["Ca", 0.3561, 0.9597, 0.5856], ["Ca", 0.0156, 0.4457, 0.5774], ["O", 0.4319, 0.4018, 0.5901], ["O", 0.7326, 0.0217, 0.9475], ["Ca", 0.6201, 0.8738, 0.6668], ["Ca", 0.7605, 0.6584, 0.7492], ["Al", 0.6698, 0.0509, 0.5973], ["O", 0.3642, 0.3581, 0.9834], ["Ca", 0.6054, 0.3307, 0.7446], ["Ca", 0.8576, 0.2273, 0.6025], ["O", 0.736, 0.0229, 0.8179], ["Ca", 0.0143, 0.0045, 0.5399], ["Ca", 0.8186, 0.7683, 0.5103], ["Al", 0.069, 0.391, 0.8485], ["O", 0.3828, 0.3744, 0.4394], ["Ca", 0.8972, 0.92, 0.6501], ["O", 0.4845, 0.493, 0.8754], ["Ca", 0.1521, 0.1392, 0.8464], ["O", 0.4837, 0.7708, 0.7008], ["O", 0.8952, 0.5026, 0.7875], ["O", 0.4844, 0.9859, 0.8059], ["O", 0.6706, 0.2621, 0.8939], ["Al", 0.4685, 0.2406, 0.5894], ["O", 0.9953, 0.3485, 0.7141], ["O", 0.9931, 0.4605, 0.4628], ["O", 0.3498, 0.169, 0.6169], ["Ca", 0.0154, 0.5016, 0.9372], ["O", 0.8729, 0.8712, 0.4395], ["O", 0.6428, 0.7997, 0.7894], ["Ca", 0.2639, 0.0126, 0.481], ["O", 0.7378, 0.5633, 0.8504], ["O", 0.0622, 0.9537, 0.6079], ["O", 0.8089, 0.2763, 0.4634], ["O", 0.6095, 0.6845, 0.6209], ["O", 0.6349, 0.6442, 0.9808], ["O", 0.8683, 0.8583, 0.9823], ["O", 0.4829, 0.186, 0.9561], ["Ca", 0.7493, 0.8238, 0.9181], ["O", 0.2772, 0.0967, 0.772], ["Ca", 0.7169, 0.5348, 0.5766], ["O", 0.2432, 0.7837, 0.7303], ["O", 0.1546, 0.5949, 0.5622], ["Ca", 0.7897, 0.4858, 0.4844], ["O", 0.1544, 0.5078, 0.7499], ["O", 0.0647, 0.7543, 0.6531], ["O", 0.4892, 0.2004, 0.5392], ["O", 0.9116, 0.3841, 0.863], ["O", 0.1438, 0.4231, 0.6393], ["O", 0.2728, 0.7836, 0.4683], ["O", 0.2261, 0.2576, 0.6963], ["Al", 0.8043, 0.4401, 0.8261], ["Ca", 0.8194, 0.4309, 0.6819], ["Ca", 0.1545, 0.1615, 0.5939], ["O", 0.8415, 0.4248, 0.6156], ["O", 0.4641, 0.8022, 0.9624], ["Ca", 0.4699, 0.3943, 0.5179], ["O", 0.6426, 0.7375, 0.5378], ["O", 0.6312, 0.1196, 0.4407], ["O", 0.2176, 0.0311, 0.5435], ["O", 0.8108, 0.5081, 0.9521], ["Ca", 0.116, 0.6691, 0.5015], ["O", 0.0109, 0.248, 0.552], ["Ca", 0.5559, 0.6597, 0.842], ["Al", 0.6254, 0.1704, 0.6727], ["O", 0.1435, 0.16, 0.9824], ["O", 0.747, 0.2348, 0.7004], ["O", 0.0134, 0.2033, 0.6457], ["Ca", 0.2352, 0.3106, 0.7624], ["Ca", 0.8694, 0.1896, 0.8128], ["Ca", 0.3688, 0.1091, 0.6964], ["O", 0.5683, 0.0421, 0.7007], ["Ca", 0.9293, 0.9348, 0.828], ["Ca", 0.0864, 0.869, 0.9017], ["Ca", 0.3458, 0.3598, 0.6528], ["Ca", 0.444, 0.8242, 0.7646], ["Ca", 0.9364, 0.6532, 0.8381], ["O", 0.0809, 0.2938, 0.8068], ["O", 0.66, 0.515, 0.718], ["O", 0.7289, 0.6773, 0.4571], ["Ca", 0.0196, 0.2543, 0.4829], ["O", 0.9057, 0.8048, 0.8801], ["O", 0.4706, 0.9507, 0.4628], ["O", 0.9379, 0.584, 0.7127], ["O", 0.3282, 0.6222, 0.6616], ["O", 0.7516, 0.0439, 0.6433], ["Ca", 0.1327, 0.9597, 0.7656], ["O", 0.884, 0.5897, 0.5418], ["O", 0.772, 0.0771, 0.5585], ["O", 0.2199, 0.5321, 0.9547], ["Al", 0.3321, 0.7681, 0.6858], ["Ca", 0.5356, 0.3169, 0.8444], ["Al", 0.6209, 0.9209, 0.8251], ["O", 0.1567, 0.9388, 0.8378], ["Ca", 0.4888, 0.7504, 0.4912], ["Al", 0.4, 0.1211, 0.8053], ["O", 0.9629, 0.1035, 0.8669]]}, "structure_after_r2scan": {"lattice_angstrom": [[11.106, 0.0, 0.0], [0.0, 11.106, 0.0], [0.0, 0.0, 33.145]], "sites_fractional": [["Si", 0.9718, 0.9739, 0.425], ["Ge", 0.2712, 0.2677, 0.4176], ["Si", 0.0313, 0.5128, 0.4184], ["Ge", 0.2349, 0.7405, 0.417], ["Si", 0.5285, 0.0146, 0.4236], ["Ge", 0.7358, 0.2293, 0.4171], ["Si", 0.4698, 0.4863, 0.4242], ["Ge", 0.7731, 0.7568, 0.4132], ["Si", 0.1283, 0.3737, 0.376], ["Ge", 0.3889, 0.1216, 0.3794], ["Si", 0.1143, 0.879, 0.3793], ["Ge", 0.3804, 0.6249, 0.3776], ["Si", 0.6162, 0.3794, 0.3815], ["Ge", 0.8808, 0.1162, 0.3781], ["Si", 0.625, 0.8762, 0.3784], ["Ge", 0.8912, 0.6183, 0.3749], ["Si", 0.0025, 0.2477, 0.3359], ["Ge", 0.2477, 0.002, 0.3373], ["Si", 0.006, 0.7514, 0.3341], ["Ge", 0.2487, 0.5026, 0.3345], ["Si", 0.5042, 0.2518, 0.3361], ["Ge", 0.7472, 0.9992, 0.3347], ["Si", 0.5044, 0.7512, 0.3359], ["Ge", 0.7458, 0.4983, 0.3367], ["Si", 0.1223, 0.125, 0.2932], ["Ge", 0.3778, 0.375, 0.2932], ["Si", 0.1223, 0.625, 0.2932], ["Ge", 0.3778, 0.875, 0.2932], ["Si", 0.6223, 0.125, 0.2932], ["Ge", 0.8778, 0.375, 0.2932], ["Si", 0.6223, 0.625, 0.2932], ["Ge", 0.8778, 0.875, 0.2932], ["Si", 0.0027, 0.0, 0.2513], ["Ge", 0.2472, 0.25, 0.2513], ["Si", 0.0027, 0.5, 0.2513], ["Ge", 0.2472, 0.75, 0.2513], ["Si", 0.5027, 0.0, 0.2513], ["Ge", 0.7472, 0.25, 0.2513], ["Si", 0.5027, 0.5, 0.2513], ["Ge", 0.7472, 0.75, 0.2513], ["Si", 0.1223, 0.375, 0.2094], ["Ge", 0.3778, 0.125, 0.2094], ["Si", 0.1223, 0.875, 0.2094], ["Ge", 0.3778, 0.625, 0.2094], ["Si", 0.6223, 0.375, 0.2094], ["Ge", 0.8778, 0.125, 0.2094], ["Si", 0.6223, 0.875, 0.2094], ["Ge", 0.8778, 0.625, 0.2094], ["Si", 0.0027, 0.25, 0.1675], ["Ge", 0.2472, 0.0, 0.1675], ["Si", 0.0027, 0.75, 0.1675], ["Ge", 0.2472, 0.5, 0.1675], ["Si", 0.5027, 0.25, 0.1675], ["Ge", 0.7472, 0.0, 0.1675], ["Si", 0.5027, 0.75, 0.1675], ["Ge", 0.7472, 0.5, 0.1675], ["Si", 0.1223, 0.125, 0.1257], ["Ge", 0.3778, 0.375, 0.1257], ["Si", 0.1223, 0.625, 0.1257], ["Ge", 0.3778, 0.875, 0.1257], ["Si", 0.6223, 0.125, 0.1257], ["Ge", 0.8778, 0.375, 0.1257], ["Si", 0.6223, 0.625, 0.1257], ["Ge", 0.8778, 0.875, 0.1257], ["Si", 0.9969, 0.0057, 0.084], ["Ge", 0.2495, 0.2459, 0.0839], ["Si", 0.0017, 0.5018, 0.0843], ["Ge", 0.2454, 0.7514, 0.0822], ["Si", 0.5022, 0.9991, 0.0825], ["Ge", 0.7455, 0.2502, 0.0809], ["Si", 0.5028, 0.499, 0.0829], ["Ge", 0.7466, 0.7512, 0.0845], ["Si", 0.1206, 0.3739, 0.0443], ["Ge", 0.3747, 0.1183, 0.0395], ["Si", 0.1096, 0.8782, 0.0426], ["Ge", 0.3836, 0.6279, 0.0405], ["Si", 0.6156, 0.3729, 0.0377], ["Ge", 0.8827, 0.1315, 0.0377], ["Si", 0.6237, 0.8731, 0.041], ["Ge", 0.8798, 0.629, 0.0432], ["Si", 0.0289, 0.2429, 0.9982], ["Ge", 0.2169, 0.0144, 0.9981], ["Si", 0.974, 0.7712, 0.9998], ["Ge", 0.2592, 0.4818, 0.002], ["Si", 0.4664, 0.2658, 0.9977], ["Ge", 0.7642, 0.9842, 0.9981], ["Si", 0.5299, 0.7315, 0.9977], ["Ge", 0.7402, 0.5194, 0.0007], ["Ca", 0.6654, 0.1928, 0.511], ["Al", 0.1171, 0.8979, 0.6521], ["O", 0.084, 0.5706, 0.8419], ["O", 0.2235, 0.9431, 0.9514], ["Al", 0.9859, 0.4641, 0.7536], ["O", 0.0414, 0.7097, 0.9621], ["Ca", 0.5692, 0.1013, 0.9061], ["O", 0.0367, 0.9638, 0.6928], ["O", 0.1601, 0.3554, 0.8741], ["Ca", 0.972, 0.7789, 0.7208], ["O", 0.9808, 0.3115, 0.9591], ["Ca", 0.1131, 0.574, 0.6822], ["O", 0.6553, 0.3971, 0.5258], ["O", 0.4312, 0.2616, 0.7823], ["O", 0.0242, 0.0383, 0.4649], ["O", 0.4959, 0.553, 0.4664], ["Al", 0.0806, 0.3059, 0.6712], ["O", 0.4876, 0.2758, 0.6813], ["O", 0.2307, 0.7476, 0.897], ["Ca", 0.9178, 0.1422, 0.7044], ["O", 0.388, 0.1658, 0.8615], ["Ca", 0.3315, 0.3215, 0.913], ["O", 0.9938, 0.8145, 0.5253], ["O", 0.5533, 0.9281, 0.5962], ["Ca", 0.2676, 0.7405, 0.959], ["Al", 0.5474, 0.775, 0.5784], ["Ca", 0.0138, 0.7263, 0.5834], ["Ca", 0.5189, 0.5895, 0.6715], ["O", 0.3532, 0.709, 0.8184], ["Ca", 0.7174, 0.9789, 0.7485], ["O", 0.6977, 0.3478, 0.8014], ["O", 0.1283, 0.6189, 0.4305], ["Ca", 0.2655, 0.571, 0.8731], ["Ca", 0.8527, 0.2461, 0.908], ["O", 0.9883, 0.7954, 0.7873], ["Ca", 0.3198, 0.8828, 0.8603], ["O", 0.7766, 0.8312, 0.7037], ["Ca", 0.3135, 0.5943, 0.5906], ["O", 0.2078, 0.2137, 0.462], ["Ca", 0.1677, 0.6747, 0.7876], ["O", 0.5923, 0.1865, 0.6134], ["Ca", 0.6337, 0.4607, 0.9125], ["O", 0.9096, 0.0574, 0.7656], ["O", 0.3961, 0.761, 0.5621], ["O", 0.565, 0.8741, 0.8724], ["O", 0.2771, 0.8928, 0.653], ["Ca", 0.3385, 0.9546, 0.5839], ["Ca", 0.0013, 0.4457, 0.5758], ["O", 0.4189, 0.4006, 0.5887], ["O", 0.7147, 0.0187, 0.9487], ["Ca", 0.6026, 0.8715, 0.6655], ["Ca", 0.7427, 0.6533, 0.7463], ["Al", 0.6579, 0.0468, 0.5955], ["O", 0.3639, 0.3671, 0.9858], ["Ca", 0.5875, 0.3305, 0.7407], ["Ca", 0.8455, 0.2245, 0.6008], ["O", 0.7049, 0.033, 0.816], ["Ca", 0.004, 0.0028, 0.5376], ["Ca", 0.8064, 0.7676, 0.5098], ["Al", 0.0458, 0.4163, 0.8423], ["O", 0.3796, 0.376, 0.4385], ["Ca", 0.8803, 0.908, 0.6483], ["O", 0.4471, 0.4702, 0.8814], ["Ca", 0.1384, 0.1507, 0.8539], ["O", 0.467, 0.7669, 0.7001], ["O", 0.8661, 0.5288, 0.7883], ["O", 0.4467, 0.9856, 0.8043], ["O", 0.6607, 0.2741, 0.8898], ["Al", 0.457, 0.24, 0.588], ["O", 0.9824, 0.3454, 0.7118], ["O", 0.9858, 0.462, 0.4614], ["O", 0.3382, 0.166, 0.6151], ["Ca", 0.0067, 0.5045, 0.9369], ["O", 0.8703, 0.8725, 0.438], ["O", 0.6172, 0.8037, 0.79], ["Ca", 0.256, 0.0164, 0.4793], ["O", 0.7019, 0.5641, 0.8544], ["O", 0.0506, 0.9497, 0.6065], ["O", 0.8029, 0.2744, 0.463], ["O", 0.5956, 0.6844, 0.6189], ["O", 0.6325, 0.6341, 0.9814], ["O", 0.8674, 0.8602, 0.9816], ["O", 0.4903, 0.2135, 0.9536], ["Ca", 0.7188, 0.8288, 0.9197], ["O", 0.2275, 0.1251, 0.7901], ["Ca", 0.7042, 0.5323, 0.5756], ["O", 0.2289, 0.7838, 0.7297], ["O", 0.1423, 0.5929, 0.5598], ["Ca", 0.7819, 0.4846, 0.4834], ["O", 0.1415, 0.5112, 0.7483], ["O", 0.0482, 0.751, 0.6525], ["O", 0.4784, 0.2016, 0.5376], ["O", 0.8969, 0.4099, 0.8636], ["O", 0.1291, 0.4186, 0.6375], ["O", 0.2643, 0.7836, 0.4676], ["O", 0.214, 0.2528, 0.6945], ["Al", 0.7828, 0.4555, 0.827], ["Ca", 0.8096, 0.4305, 0.6813], ["Ca", 0.1418, 0.1625, 0.5917], ["O", 0.8287, 0.4218, 0.6142], ["O", 0.4693, 0.7871, 0.9586], ["Ca", 0.4609, 0.3934, 0.516], ["O", 0.6285, 0.7397, 0.5359], ["O", 0.6266, 0.1179, 0.4394], ["O", 0.2056, 0.0327, 0.5417], ["O", 0.7999, 0.4857, 0.953], ["Ca", 0.1036, 0.6685, 0.4992], ["O", 0.9982, 0.2477, 0.5502], ["Ca", 0.5377, 0.6736, 0.8446], ["Al", 0.6115, 0.1711, 0.6699], ["O", 0.1301, 0.1459, 0.984], ["O", 0.7318, 0.2343, 0.698], ["O", 0.0018, 0.1986, 0.6434], ["Ca", 0.2161, 0.3131, 0.7606], ["Ca", 0.8449, 0.2036, 0.8075], ["Ca", 0.3575, 0.1067, 0.6837], ["O", 0.5513, 0.0427, 0.6966], ["Ca", 0.9045, 0.9552, 0.833], ["Ca", 0.0674, 0.8628, 0.9067], ["Ca", 0.3297, 0.3654, 0.6514], ["Ca", 0.4223, 0.8145, 0.7644], ["Ca", 0.9116, 0.6747, 0.8368], ["O", 0.0275, 0.346, 0.7942], ["O", 0.6436, 0.5122, 0.7144], ["O", 0.7307, 0.6744, 0.4558], ["Ca", 0.0124, 0.2544, 0.4812], ["O", 0.8792, 0.8177, 0.8822], ["O", 0.4634, 0.9512, 0.4612], ["O", 0.9249, 0.5776, 0.7153], ["O", 0.3108, 0.6182, 0.6605], ["O", 0.7406, 0.0381, 0.6412], ["Ca", 0.1026, 0.9736, 0.7702], ["O", 0.8712, 0.5896, 0.5414], ["O", 0.7596, 0.0724, 0.5566], ["O", 0.2147, 0.5216, 0.9524], ["Al", 0.3152, 0.7643, 0.6848], ["Ca", 0.53, 0.3235, 0.8396], ["Al", 0.5904, 0.9301, 0.8235], ["O", 0.1291, 0.9493, 0.8461], ["Ca", 0.4744, 0.7513, 0.4899], ["Al", 0.3773, 0.1316, 0.8079], ["O", 0.9396, 0.1353, 0.862]]}, "definitions": "The barrier for holes is the channel's valence edge less the insulator's, and that for electrons is the insulator's conduction edge less the channel's. By our own rule, the glass's valence edge passes over one filled level for every 20 anions, which in oxides usually puts it 0.2 to 0.7 eV under the highest, and with nitrogen can put it further. Its conduction edge passes over up to as many empty levels that are spread over fewer than ten atoms.", "run_times": ["r²SCAN and HSE06 on the channel's crystal in our DFT code (8 atoms): 40 s on 16 vCPUs (AMD EPYC).", "melt, quench and vibrations of the glass with PET-MAD, 6 runs (105 atoms): 868 to 1,106 s each on 4 vCPUs (Intel Xeon).", "r²SCAN relaxation of the glass in our DFT code, 6 runs (105 atoms): 165 to 1,285 s each on 16 vCPUs (AMD EPYC, Intel Xeon).", "levels of the glass in our DFT code, once with HSE06 and twice with dielectric-dependent PBE0, 6 runs (105 atoms): 222 to 807 s each on 16 vCPUs (AMD EPYC, Intel Xeon).", "melt and quench of the insulator on the channel with PET-MAD, 10 runs (230 atoms): 510 to 1,354 s each on 16 vCPUs (AMD EPYC, Intel Xeon).", "r²SCAN relaxation of the stack in our DFT code, 10 runs (230 atoms): 364 to 640 s each on 16 vCPUs (Intel Xeon)."]}